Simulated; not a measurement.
{"formula": "Ca3YSb2", "space_group": "Immm", "property": "orbital make-up of the electronic states", "method": {"name": "r²SCAN+rVV10, with Löwdin's projections of the states", "program": "our DFT code", "known_error": "In our tests on 61 crystals, our DFT code and VASP agreed within 0.05 eV on a centre and 1 point on a share nine times in ten, but another choice of orbitals often changes a share by 10 to 60% of itself, and typically moves a centre by 0.1 eV, or by 0.3 for an early metal's d and 0.7 for a metal's p."}, "notes": ["Our DFT code projects the states on free atoms' orbitals, made orthogonal by Löwdin's method, and our own script averages over energy, so counts and shares are approximate.", "A shell's centre is the mean energy of the middle 80% of its filled states, over all its element's atoms, and its marks are the means around their 10% and 90% points. Its count includes its share of the bonds, so a formally empty shell has one too.", "Energies are from the Fermi level, and states are counted down to −17 eV. A shell may have gaps between its marks, so its centre is a mean and needn't be a level. Weight in a distant band can pull a mark far out, and the centre too.", "Densities of states are of both spins, and are converged to about 5%, except beside narrow peaks and in dips. Those at the Fermi level are averaged over about 0.1 eV, so beside a steep edge they take in its tail.", "The rest of the states lies in shells that aren't named, such as most elements' outer s, or in no orbital, as between the atoms. Most metals' empty p shells aren't projected on, so their neighbours' counts and shares take in part of that weight.", "The empty d shell of Ca is projected on for the shares, and not for the counts.", "The d shells of Ca and Y are wide enough to take in part of the neighbours' states, so their weight in the filled states and at the Fermi level can be too high.", "These states are calculated without spin–orbit coupling, which would split Sb 5p."], "values": {"filled_shells": {"Y 4d": {"electrons_per_atom": 2.4, "centre_eV": -2.0, "lower_mark_eV": null, "upper_mark_eV": -0.3}, "Sb 5s": {"electrons_per_atom": 1.7, "centre_eV": -9.87, "lower_mark_eV": -10.2, "upper_mark_eV": -8.9}, "Sb 5p": {"electrons_per_atom": 4.6, "centre_eV": -3.04, "lower_mark_eV": -4.2, "upper_mark_eV": -2.1}}, "states_at_the_fermi_level_per_eV_per_atom": 0.45, "mean_states_per_eV_per_atom_in_ranges_from_the_fermi_level": {"−1.5 to 0 eV": 0.3, "−0.3 to 0 eV": 0.31, "0 to 0.3 eV": 0.85, "0 to 1.5 eV": 0.9}, "shares_at_the_fermi_level_percent": {"Y 4d": 47, "Ca 3d": 36, "Sb 5p": 4, "the rest": 12}, "states_at_the_fermi_level_per_eV_per_atom_of_its_element": {"Ca 3d": 0.33, "Y 4d": 1.27, "Sb 5s": 0.003, "Sb 5p": 0.059}}, "structure": {"cell": {"a": 4.646, "b": 4.787, "c": 16.554}, "sites": [["Ca", "2a", 0, 0, 0], ["Ca", "4j", 0.5, 0, 0.1747], ["Y", "2c", 0.5, 0.5, 0], ["Sb", "4j", 0.5, 0, 0.3663]], "relaxed_in": "r²SCAN+rVV10", "starting_structure": "a calculated one from the Alexandria database"}, "ground_state": {"method": "r²SCAN+rVV10", "program": "our DFT code", "energy_above_hull_meV_per_atom": 53, "magnetic_order": "none"}, "notes_on_the_results": {"notes": ["Part of Y 4d lies far down, among the s bands, which pull its lower mark down to −6.0 eV, so that isn't given as a value.", "Within 1.5 eV of the Fermi level the density of states, per eV and atom and averaged over about 0.1 eV, is highest (1.19) at +0.55 eV. Within 1.5 eV of the Fermi level it is lowest (0.18) at the lower end of that range."]}, "run_times": {"this_property": ["Our DFT code, r²SCAN+rVV10 single point with density of states, 2 runs (6 atoms, 8×8×8 k-mesh, 15×15×15 k-mesh for the density of states): 28 to 36 s each on 16 vCPUs (AMD EPYC).", "Of these, the runs added for the analysis of the shells (methods run: r²SCAN+rVV10) used 7.5 vCPU-minutes.", "Of these, the runs added for the analysis of the Fermi level (methods run: r²SCAN+rVV10) used 9.6 vCPU-minutes.", "A calculation may also rest on runs that weren't added for it."]}}